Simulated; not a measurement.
{"formula": "BaCo2Ge2", "space_group": "Fddd", "property": "magnetic ground state among collinear orders", "method": {"name": "r²SCAN", "program": "dft", "known_error": "On metals of V to Ni other than oxides and halides in our tests, it told rightly whether a magnet has a net moment or is an antiferromagnet in 82 of 96, made strong magnets' net moments 14% too large on average, and gave moments to 13 of 22 that have no magnetic order. Its competing phases and elements may have used any of our builds. Put on one zero, their energies agreed within 0.13 meV per atom in nine of ten, but about one magnetic run in fifty ended in another state."}, "notes": ["The moments are spins alone, and a site's is that within a sphere whose radius is about 0.4 of its atom's shortest bond.", "r²SCAN puts the magnetic metals Cr, Fe and Co too low in energy beside many of their compounds, so one that has been made can seem unstable, most of all where that element is among its competing phases.", "Plain r²SCAN's moments in the antiferromagnetic metals that we tested were about right where the measured ones are large, but 1 to 2 μB too high where those are about 2 μB or less. Plain r²SCAN also gives moments, small or large, to many metals that have no magnetic order."], "caution": "Some of these results are doubtful; see the notes after them.", "structure": {"origin_choice": 2, "cell": {"a": 6.388, "b": 10.47, "c": 11.808}, "sites": [["Ba", "8a", 0.125, 0.125, 0.125], ["Co", "16g", 0.125, 0.125, 0.5038], ["Ge", "16f", 0.125, 0.4486, 0.125]], "relaxed_in": "r²SCAN", "starting_structure": "a calculated one from the Alexandria database"}, "values": {"magnetic_order": "antiferromagnetic", "kind_of_order_is_decided_in_this_method": true, "net_moment_μB_per_formula_unit": 0.0, "site_moments_μB": {"Co": [1.01, -1.01]}, "list_of_orders": [{"order": "the ground state's order (spins opposed in all of the Co–Co pairs at 2.85 Å, none at 3.06 Å and all at 6.04 Å)", "energy_meV_per_magnetic_atom": -31}, {"order": "parallel spins (0.6 μB on Co)", "energy_meV_per_magnetic_atom": 0}, {"order": "spins opposed in none of the Co–Co pairs at 2.85 Å, all at 3.06 Å and none at 6.04 Å", "energy_meV_per_magnetic_atom": 2.0}, {"order": "spins opposed in none of the Co–Co pairs at 2.85 Å, half at 3.06 Å and all at 6.04 Å", "energy_meV_per_magnetic_atom": 2.1}]}, "ground_state": {"method": "r²SCAN", "program": "dft", "energy_above_hull_meV_per_atom": 93}, "notes_on_the_results": {"notes": ["By their coarse meshes of k-points, the list's energies can be several meV off.", "Another structure of this formula, one from the Materials Project in space group I4/mmm, lies 40 meV per atom below the crystal.", "Spins are opposed in all of the Co–Co pairs at 2.86 Å and in none at 3.07 Å. The spins form alternating (001) layers, 3.0 Å apart.", "This is the lowest state found from 12 collinear starts. The list's distances and energies, per Co, are from rougher runs with fewer k-points, on the structure relaxed from parallel spins. With the two compared states relaxed and with the full k-points, this state lies 32 meV per Co below parallel spins. The list leaves out further states, from +17.1 up."]}}